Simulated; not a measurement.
{"formula": "Zr6CuBi2", "space_group": "P-62m", "property": "vacancy", "of": {"defect": "Zr vacancy", "site": ["Zr", "3f", 0.3965, 0, 0], "charge": 0}, "method": {"name": "r²SCAN supercell, relaxed in a fixed cell", "program": "dft", "known_error": "In 25 pure metals the vacancy's energy was 0.3 eV from the measured one on average and up to 1.1 eV off; no alloy or metallic compound was checked, and of magnetic compounds only two oxides, whose O vacancies were 0.3 and 0.9 eV too high."}, "notes": ["It is in a supercell of 54 atoms that repeats every 10.9 Å.", "In the compound the chemical potential of Zr is at most its element's, and wherever it is lower, the vacancy costs less by as much.", "An element's sites are numbered in the order in which the structure lists them.", "The values leave out spin–orbit coupling."], "structure": {"cell": {"a": 7.82, "c": 3.814}, "sites": [["Zr", "3f", 0.3965, 0, 0], ["Zr", "3g", 0.7632, 0, 0.5], ["Cu", "1a", 0, 0, 0], ["Bi", "2d", "1/3", "2/3", 0.5]], "relaxed_in": "r²SCAN", "starting_structure": "a calculated one from the Materials Project"}, "values": {"formation_energy_with_its_atom_put_in_its_element_eV": 2.46, "the_same_with_no_atom_moved_eV": 2.63, "element_as": "ω-Zr (space group P6/mmm, lower in r²SCAN than its usual form)", "change_of_net_moment_muB": 0.0}, "ground_state": {"method": "r²SCAN", "program": "dft", "energy_above_hull_meV_per_atom": 0, "magnetic_order": "none"}, "notes_on_the_results": {"notes": ["Of the sites that DFT relaxed, the cheapest is Zr1.", "Relaxing moves the nearest atoms: 4 Bi by 0.08 Å inwards; 1 Cu by 0.08 Å outwards; 6 Zr by 0.02 Å inwards on average.", "A learned potential (PET-OMat) gave DFT its first guesses, and found no other low minimum by pushing the atoms around this vacancy. Also relaxed: Zr2 from a pushed guess, 0.08 eV higher (its largest move is Cu's 2.12 Å and its shortest new contact is Cu–Cu at 2.58 Å); Zr2 from its first guess, 0.26 eV higher (its largest move is Cu's 0.24 Å). Part of that comparison is only on the relaxation's coarser k-points."]}, "run_times": {"this_property": ["The learned potential PET-OMat, relaxations of a supercell with a vacancy (53 atoms, 2 defect positions): 42 s on 16 vCPUs (AMD EPYC).", "r²SCAN relaxation in a fixed cell, 5 runs (3×3×3 k-mesh): from 1.9 min (53 atoms, 5 steps) to 8.3 min (53 atoms, spin-polarised, 5 steps) on 16 vCPUs (Intel Xeon), summing to 17 min.", "r²SCAN single point, 11 runs (53 atoms): from 73 s (3×3×3 k-mesh) to 17 min (175 k-points, spin-polarised) on 16 vCPUs (Intel Xeon), summing to 87 min.", "r²SCAN single point, 2 runs (9 atoms): 24 s (162 k-points) and 4.5 min (1,050 k-points) on 4 vCPUs (Intel Xeon).", "Together these used 28 vCPU-hours.", "Its runs, timed or not, include those on the perfect crystal, but not any shared ones behind its element's energy."]}}